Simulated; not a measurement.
{"formula": "Sc2Rh3Al", "space_group": "Cmmm", "property": "Bader charges", "method": {"name": "r²SCAN, with Bader's analysis of the density", "program": "our DFT code", "known_error": "In our tests on over 100 crystals, our DFT code's and VASP's mean charges of an element differed by 0.01 e in the median, and by about 0.3 e at most, in perchlorates, where our DFT code's match a calculation with all the electrons."}, "notes": ["Sites are numbered by element in the order of the structure's list, and are given only where an element's atoms differ by 0.05 e or more.", "A Bader charge is not an oxidation state: in a salt it's usually smaller, and in an alloy it also counts how the atoms share the space.", "Our own script averages the atoms' charges, and gives any maximum of the density on a bond between two like atoms of a non-metal or metalloid to those atoms.", "Electrons between the atoms, as in an electride, count as an atom's unless the density has a maximum there."], "structure": {"cell": {"a": 4.398, "b": 13.21, "c": 3.176}, "sites": [["Sc", "4i", 0, 0.3372, 0], ["Rh", "2c", 0.5, 0, 0.5], ["Rh", "4j", 0, 0.1609, 0.5], ["Al", "2a", 0, 0, 0]], "relaxed_in": "r²SCAN", "starting_structure": "a calculated one from the Alexandria database"}, "values": {"mean_charges_e": {"Sc": 1.57, "Rh": -1.61, "Al": 1.68}, "charges_of_unlike_sites_e": {"Rh1": -1.56, "Rh2": -1.63}, "mean_basin_volumes_Å3": {"Sc": 9.6, "Rh": 21.9, "Al": 7.2}}, "ground_state": {"method": "r²SCAN", "program": "our DFT code", "energy_above_hull_meV_per_atom": 32, "magnetic_order": "none"}, "run_times": {"this_property": ["Our DFT code, r²SCAN single point with Bader charges (6 atoms, 972 k-points): 22 s on 4 vCPUs (AMD EPYC)."]}}